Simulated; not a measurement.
{"formula": "Rb5AuO2Te", "space_group": "P4/mmm", "property": "band gap under pressure", "method": {"name": "r²SCAN+rVV10, from cells of slightly less and more volume with the shape and atoms relaxed, at 0 K", "program": "dft", "known_error": "In our tests of r²SCAN on nine mostly stiff crystals without moments, the gap's dE/d ln V was on average 1.0 eV from the measured one and its dE/dP 7 meV per GPa, though a soft crystal's error per GPa can be many times that."}, "notes": ["The slopes leave out spin–orbit coupling, which can change them.", "The remaining notes are on the crystal's structure and ground state.", "In our tests on compounds of Rh, Ir, Pd, Pt or Au with oxygen or a halogen, the gap in r²SCAN+rVV10 was typically 30 to 50% narrower than HSE06's, which may itself be too wide.", "With spin–orbit coupling a gap in r²SCAN+rVV10 is usually too narrow, so it needn't be nearer the real one than the gap without."], "caution": "Some of these results are doubtful; see the notes after them.", "values": {"gap_slope_with_pressure_meV_per_GPa": -16.7, "gap_slope_with_log_volume_eV": 0.4, "least_direct_gap_slope_with_log_volume_eV": 0.25, "hydrostatic_bulk_modulus_GPa": 23.8}, "structure": {"cell": {"a": 5.616, "c": 9.444}, "sites": [["Rb", "1a", 0, 0, 0], ["Rb", "4i", 0, 0.5, 0.2647], ["Au", "1b", 0, 0, 0.5], ["O", "2g", 0, 0, 0.2882], ["Te", "1c", 0.5, 0.5, 0]], "relaxed_in": "r²SCAN+rVV10", "starting_structure": "a calculated one from the Alexandria database"}, "ground_state": {"method": "r²SCAN+rVV10", "program": "dft", "energy_above_hull_meV_per_atom": 0, "band_gap_eV": 1.23, "band_gap_with_spin_orbit_eV": 1.11, "magnetic_order": "none"}, "notes_on_the_results": {"notes": ["With 2% less and more volume (steps of 0.02 in ln V), and the shape and atoms relaxed, the pressure changes by +0.50 and −0.45 GPa, which is a bulk modulus of 23.8 GPa. Each 1% of volume changes a by 0.38% and c by 0.23%.", "The r²SCAN+rVV10 gap changes by −9 meV when squeezed and by +7 meV when stretched, so dE/d ln V is 0.40 eV and dE/dP is −16.7 meV per GPa.", "The least direct gap changes by −6 meV when squeezed and by +4 meV when stretched, so its dE/d ln V is 0.25 eV and its dE/dP is −10.4 meV per GPa.", "A slope of under 1 eV in the volume is within the method's error, so even its sign is unsure."]}, "run_times": {"this_property": ["r²SCAN+rVV10 relaxation in a fixed cell, 5 runs (9 atoms, 128 k-points): from 5 s (1 step) to 11 s (3 steps) on 16 vCPUs, summing to 36 s.", "r²SCAN+rVV10 single point with band energies, 3 runs (9 atoms, 36 k-points): from 6 s (bands at 15 k-points) to 9 s (bands at 46 k-points) on 4 vCPUs (AMD EPYC), summing to 24 s.", "Together these used 11 vCPU-minutes."]}}